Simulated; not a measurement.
{"formula": "FeOF", "space_group": "P2_1/c", "property": "orbital make-up of the electronic states", "method": {"name": "r²SCAN+U (U = 2.5 eV on Fe), with Löwdin's projections of the states", "program": "our DFT code", "known_error": "In our tests on eleven compounds of Cr to Ni, VASP's U, which acts on other orbitals than our DFT code's, gave the d states 1 to 9 points more of the valence edge, in one made the lowest empty state another band's, and moved the d states' centre up by up to 0.4 eV and the anion's p down by up to 0.6 in the five where those were compared, while another choice of orbitals often changes a share by 10 to 60% of itself."}, "notes": ["Our DFT code projects the states on free atoms' orbitals, made orthogonal by Löwdin's method, and our own script averages over energy, so counts and shares are approximate.", "A shell's centre is the mean energy of the middle 80% of its filled states, over all its element's atoms, and its marks are the means around their 10% and 90% points. Its count includes its share of the bonds, so a formally empty shell has one too.", "What a shell has below the lowest energy that is counted, as in the 2s bands of N, O and F, is left out, so its count can be short.", "Energies are from the valence-band top, and states are counted down to −12 eV. A shell may have gaps between its marks, so its centre is a mean and needn't be a level. Weight in a distant band can pull a mark far out, and the centre too.", "The U lowers the filled states of the shell that it acts on and raises the empty ones, so these figures depend on its size.", "The shares of the highest filled and the lowest empty state are means over any states that are degenerate with them. Those within 0.3 eV can differ, since a flatter band nearby can outweigh that state.", "The rest of the states lies in shells that aren't named, such as most elements' outer s, or in no orbital, as between the atoms. Most metals' empty p shells aren't projected on, so their neighbours' counts and shares take in part of that weight.", "The remaining notes are on the crystal's structure and ground state.", "In our tests on oxides, the gap in r²SCAN with a U missed measured ones by 0.5 eV on average, and was about as often too wide as too narrow.", "r²SCAN+U can choose the wrong magnetic order, or give one to a crystal that really has none."], "caution": "The crystal's structure or ground state is in some doubt; see the notes after the results.", "values": {"filled_shells": {"Fe 3d": {"electrons_per_atom": 5.6, "centre_eV": -5.38, "lower_mark_eV": -6.9, "upper_mark_eV": -1.4}, "O 2p": {"electrons_per_atom": 5.1, "centre_eV": -2.36, "lower_mark_eV": -5.9, "upper_mark_eV": -0.4}, "F 2p": {"electrons_per_atom": 5.7, "centre_eV": -4.18, "lower_mark_eV": -6.3, "upper_mark_eV": -2.5}}, "shares_within_0.3_eV_of_the_valence_band_top_percent": {"O 2p": 78, "Fe 3d": 16, "F 2p": 5, "the rest": 2}, "shares_within_0.3_eV_of_the_conduction_band_bottom_percent": {"Fe 3d": 92, "O 2p": 5, "F 2p": 1, "the rest": 1}, "shares_of_the_highest_filled_state_percent": {"O 2p": 72, "Fe 3d": 18, "F 2p": 8, "the rest": 1}, "shares_of_the_lowest_empty_state_percent": {"Fe 3d": 94, "O 2p": 2, "F 2p": 1, "the rest": 3}}, "structure": {"cell": {"a": 5.578, "b": 4.687, "c": 5.603, "beta": 114.2}, "sites": [["Fe", "4e", 0.2191, 0.0238, 0.2473], ["O", "4e", 0.0999, 0.1964, 0.908], ["F", "4e", 0.4055, 0.693, 0.1038]], "relaxed_in": "r²SCAN+U (U = 2.5 eV on Fe)", "starting_structure": "a calculated one from the Materials Project"}, "ground_state": {"method": "r²SCAN+U", "program": "our DFT code", "energy_above_hull_meV_per_atom": 10, "magnetic_order": "antiferromagnetic"}, "notes_on_the_results": {"notes": ["The remaining notes are on the crystal's structure and ground state.", "Another structure of this formula, one from the Materials Project in space group P4_2/m, lies 8 meV per atom below the crystal."]}, "run_times": {"this_property": ["Our DFT code, r²SCAN+U single point with density of states (12 atoms, 150 k-points, 1,452-point k-mesh for the density of states, spin-polarised): 1.8 min on 16 vCPUs (Intel Xeon)."]}}